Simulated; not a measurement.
{"formula": "Ca3Th2ZrP6", "space_group": "C2/m", "property": "relaxed structure and formation energy", "method": {"name": "r²SCAN", "program": "our DFT code", "known_error": "On compounds other than oxides and halides in our tests, it missed measured formation enthalpies by 0.06 eV per atom and volumes by 1.6% on average. Its competing phases and elements may have used any of our builds. Put on one zero, their energies agreed within 0.13 meV per atom in nine of ten, but about one magnetic run in fifty ended in another state."}, "notes": ["A learned potential took the relaxation's first steps, and DFT finished it. No distortion of lower symmetry was looked for, except any that an order of spins or orbitals brings, so the crystal may be unstable against one.", "The values with spin–orbit coupling rest on a further run, with no atom moved. All the others leave it out. In our tests on ThN and ThTe, the coupling raised the formation energy by 0.01 eV per atom in our DFT code, but by 0.06 and 0.03 in VASP.", "The hull is built from a list of measured and predicted phases of these elements, in the same method. Most of those were relaxed by a learned potential and then loosely by DFT, which in a few left the potential's cell as it was.", "In our tests the cohesive energies of 22 transition metals missed by 0.4 eV per atom on average, and a compound carries its elements' errors in proportion.", "In our tests the cohesive energies of Th to Cm missed by up to 1 eV per atom.", "A label such as Ca1 counts that element's sites, in the structure's order.", "Our list of phases has no other structure of this formula, so none was compared.", "Thorium has no stable isotope, so this crystal is radioactive."], "caution": "Some of these results are doubtful; see the notes after them.", "values": {"formation_energy_eV_per_atom": -1.558, "energy_above_hull_meV_per_atom": 25, "cohesive_energy_eV_per_atom": 5.24, "band_gap_eV": 0.31, "gap_is_direct": false, "least_direct_gap_eV": 0.79, "density_g_per_cm3": 4.91, "volume_Å3_per_atom": 24.29, "magnetic_order": "none", "formation_energy_with_spin_orbit_eV_per_atom": -1.559, "band_gap_with_spin_orbit_eV": 0.26, "least_direct_gap_with_spin_orbit_eV": 0.71, "dimensions_of_bonding": 3, "is_polar": false, "nearest_neighbours_Å": {"Zr–P": 2.73, "Th–P": 2.88, "Ca–P": 2.92}, "neighbours": {"Ca1": "6 P (4 at 2.92 and 2 at 3.06 Å) [CaP₆ octahedron, angles 84 to 96°]", "Ca2": "6 P (2 at 2.92, 2 at 2.93 and 2 at 3.04 Å) [CaP₆ octahedron, angles 84 to 94°]", "Th": "6 P at 2.88 Å [ThP₆ octahedron, angles 84 to 94°]", "Zr": "6 P (2 at 2.73 and 4 at 2.74 Å) [ZrP₆ octahedron]", "P1": "1 Zr at 2.73 Å, 2 Th at 2.88 Å and 3 Ca (2 at 2.93 and 1 at 3.06 Å)", "P2": "1 Zr at 2.74 Å, 2 Th at 2.88 Å and 3 Ca (2 at 2.92 and 1 at 3.04 Å)"}, "lowest_mixture_of_other_formulas": [{"formula": "CaThP2", "space_group": "R-3m", "share_of_atoms": 0.667, "formation_energy_eV_per_atom": -1.633, "structure_is_from": "Alexandria"}, {"formula": "CaZrP2", "space_group": "R-3m", "share_of_atoms": 0.333, "formation_energy_eV_per_atom": -1.482, "structure_is_from": "Alexandria"}], "energy_above_that_mixture_meV_per_atom": 25}, "structure": {"cell": {"a": 7.09, "b": 12.283, "c": 7.102, "beta": 109.5}, "sites": [["Ca", "2a", 0, 0, 0], ["Ca", "4g", 0, 0.3321, 0], ["Th", "4h", 0, 0.1665, 0.5], ["Zr", "2d", 0, 0.5, 0.5], ["P", "4i", 0.2605, 0, 0.7324], ["P", "8j", 0.2367, 0.3411, 0.7336]], "relaxed_in": "r²SCAN", "before_relaxation": {"source": "a calculated one from the Alexandria database", "space_group": "C2/m", "cell": {"a": 7.083, "b": 12.272, "c": 7.097, "beta": 109.51}, "sites": [["Ca", "2a", 0, 0, 0], ["Ca", "4g", 0, 0.3318, 0], ["Th", "4h", 0, 0.1664, 0.5], ["Zr", "2d", 0, 0.5, 0.5], ["P", "4i", 0.2601, 0, 0.7328], ["P", "8j", 0.237, 0.3408, 0.7335]]}}, "notes_on_the_results": {"notes": ["With a gap as narrow as this crystal's, r²SCAN can put the wrong valley lowest, as it does in Ge.", "Through its 6 P, each Ca shares edges with 6 Ca, 4 Th and 2 Zr, and corners with 4 Th and 2 Zr. Through its 6 P, Th shares edges with 6 Ca, 3 Th and 3 Zr, and corners with 6 Ca. Through its 6 P, Zr shares edges with 6 Ca and 6 Th, and corners with 6 Ca.", "The formation energy is relative to fcc Ca, fcc Th, ω-Zr (lower in r²SCAN than its usual form) and black P (measured enthalpies usually start from red P or else from white P, which lies higher).", "No moments survive from a start with parallel spins.", "The band gap is indirect, from Γ to the zone-boundary point k = (0, 1, 0). The least direct gap lies at the zone-boundary point k = (0.5, 0.5, −0.5). Here k is in the reciprocal axes of the conventional cell.", "In r²SCAN, a gap as narrow as this crystal's is often half the real one, or less."]}, "run_times": {"relaxation_and_ground_state": ["The learned potential PET-MAD, first guess at the structure, which DFT may not use (12 atoms): 20 s on 4 vCPUs (Intel Xeon).", "Our DFT code, r²SCAN single point, 5 runs (12 atoms): from 12 s (36 k-points, light settings) to 32 s (135 k-points) on 4 vCPUs (Intel Xeon), summing to 97 s.", "Our DFT code, r²SCAN single point (12 atoms, 192 k-points): 13 s on 16 vCPUs (Intel Xeon).", "Our DFT code, r²SCAN relaxation (12 atoms, 4×4×4 k-mesh, 4 steps): 11 s on 16 vCPUs (Intel Xeon).", "Our DFT code, r²SCAN single point with band energies (12 atoms, 100 k-points, bands at 151 k-points): 12 s on 16 vCPUs (AMD EPYC).", "Our DFT code, r²SCAN single point with band energies (12 atoms, 100 k-points, bands at 18 k-points): 31 s on 4 vCPUs (Intel Xeon).", "Our DFT code, r²SCAN+SOC single point with band energies (12 atoms, 36 k-points, bands at 11 k-points): 18 s on 16 vCPUs (Intel Xeon).", "Together these used 24 vCPU-minutes."]}}